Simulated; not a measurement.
{"material": "amorphous SiO₂/largely crystalline HfO₂ with an oxide layer of 75% Nb and 25% Ge", "family": "dipole layers between amorphous silica and largely crystalline hafnia", "design": {"dopant": "Ge", "codopant": "Nb", "share": 75}, "added_cations_1e14_per_cm2": {"Ge": 1.81, "Nb": 5.44}, "method": "Learned potentials made this structure. NEP89 quenched the two films, and PET-MAD relaxed them, and then, with every mass set to 25 u, melted the middle of the stack at 5000 K, held it at 3200 K for 4.5 ps, cooled it to 1400 K in 9 ps and then to 100 K, and relaxed it. r²SCAN at 500 eV (PAW, Γ point, dipole correction) then relaxed it for up to 12 steps, towards 0.12 eV/Å. Atoms tagged 0 stayed where the potentials put them, and those tagged 2 moved as one body. The undoped stacks' and crystalline oxides' values were calculated beforehand in the DFT code, with the same PAW files. A threshold shift is the vacuum step of a blank, which is the same stack with a layer of HfO₂, less this stack's.", "check_against_measurements": "This method missed its check: for six elements, differences between mean shifts were 0.32 V off, where 0.25 was allowed and predicting no change gives 0.44. That supports a large change's direction, and not its size. The other quantities are unchecked. No measured shift was compared for Ge. No measured shift was compared for Nb.", "limits": "There is no silicon channel, gate metal or fixed charge, and the layer was put at the interface by hand. The potentials have no explicit long-range electrostatics. PET-MAD's energies favour large dipoles more than r²SCAN's do, so it probably exaggerates differences between layers. The slab's free faces can set its gap. The melt's height is fixed by an assumed volume for each oxide, which the added thickness mostly repeats.", "note": "This is one small glass. Its step scatters from glass to glass by 0.6 to 1.2 V, depending on the layer, so only the mean of many is a prediction. A state's shares are as the DFT code divides it among the atoms, and another division would give other shares.", "zero_of_the_shifts": "The blank only adds HfO₂ to HfO₂, which should shift nothing, yet its vacuum step lies 0.26 ± 0.05 V from that of the stack with no layer, for an unknown cause. So the zero of these shifts is unsure by about that much, and those from the blank were mostly more negative than the measured ones. This layer's mean shift is negative from the blank and positive from the stack with no layer, so the calculation doesn't show which way it moves a threshold.", "threshold_shift_of_all_cells_V": {"mean": -0.16, "standard_error": 0.061, "cells": 126, "mean_from_the_stack_with_no_layer": 0.1}, "r2SCAN": {"vacuum_step_hafnia_less_silica_eV": -2.345, "slab_gap_eV": 3.302, "highest_filled_state_shares": {"O": 0.96, "Si": 0.03, "Hf": 0.01, "Nb": 0.0, "Ge": 0.0}, "lowest_empty_state_shares": {"O": 0.36, "Si": 0.0, "Hf": 0.06, "Nb": 0.58, "Ge": 0.0}, "threshold_shift_V": 0.401, "largest_force_left_eV_per_angstrom": 0.254, "dopants": {"Ge": {"effective_coordination_number": 3.92, "oxygen_bond_angstrom": 1.745, "share_of_its_oxygens_on_Si": 0.12, "share_of_its_oxygens_on_Hf": 0.25}, "Nb": {"effective_coordination_number": 4.95, "oxygen_bond_angstrom": 1.93, "share_of_its_oxygens_on_Si": 0.19, "share_of_its_oxygens_on_Hf": 0.52}}, "Si_O_Si_bridges": 42, "oxygens_on_one_Si": 12, "O_O_bonds": 0}, "structure_from_the_learned_potentials": {"cell_angstrom": [10.5, 10.5, 30.0], "elements": "O O O O O Si Si O Si Si Si Si O O O O O O Si O O O Si O Si Si O Si Si O O O O O O Si O O O O Si O O O O Si Si Si O O O Si Si Si O O O O O O O Si O O O Si O O Si Si O O Hf Hf O Hf Hf O Hf O O O O O Hf O O O O Hf O O Hf Hf Hf Hf Hf O Hf O O Hf Hf O O O O O O O O Hf O O Hf O Hf O O O O O Hf O O Hf O O O O O Hf O O O O Hf O Hf O O O Hf O Nb Nb Ge O O Nb O O O O O O Ge O Nb Nb O O O O Nb O O O O O O", "tags": "111000101010110100111100010011000101110011101011010100111101110001110000212121122211121111122121111122212111222222222221211111122122211121121222111111111111111111111111111", "positions_angstrom": [[7.578, 0.601, 10.189], [1.452, 7.783, 10.039], [10.316, 8.515, 12.788], [3.056, 2.138, 5.442], [9.836, 2.84, 7.735], [6.588, 8.017, 8.692], [9.472, 5.112, 15.446], [6.633, 6.939, 7.488], [2.893, 8.25, 9.503], [5.746, 5.693, 7.0], [5.662, 3.696, 11.464], [9.728, 3.36, 6.18], [9.368, 9.185, 10.53], [3.099, 6.841, 18.213], [7.892, 8.933, 8.537], [1.179, 0.273, 12.074], [4.562, 0.267, 6.609], [6.863, 2.815, 7.675], [6.578, 6.777, 11.601], [1.956, 2.75, 11.696], [6.516, 2.422, 12.073], [6.455, 7.227, 10.061], [1.737, 2.535, 6.276], [1.404, 1.349, 7.352], [3.181, 6.99, 6.855], [0.893, 6.244, 10.143], [0.522, 5.616, 8.684], [4.098, 9.515, 7.476], [9.423, 7.931, 11.585], [0.404, 3.847, 19.126], [2.936, 9.624, 8.628], [5.341, 8.984, 8.365], [10.031, 4.957, 6.306], [9.93, 2.301, 12.331], [1.696, 6.51, 6.454], [0.693, 1.738, 11.507], [3.86, 8.438, 10.737], [1.992, 7.4, 13.528], [3.284, 7.019, 8.49], [5.412, 4.876, 8.361], [2.716, 7.33, 16.708], [0.456, 1.655, 9.882], [6.464, 5.127, 11.622], [1.871, 3.975, 7.044], [4.186, 4.02, 12.039], [6.883, 3.196, 6.08], [1.789, 6.032, 14.341], [2.558, 4.202, 11.997], [3.531, 8.483, 6.353], [2.204, 4.728, 13.482], [0.426, 2.668, 5.32], [4.624, 8.981, 12.052], [5.512, 3.273, 8.475], [0.095, 1.511, 8.307], [10.028, 6.535, 10.958], [8.152, 5.8, 14.753], [1.963, 5.272, 10.903], [9.416, 3.583, 15.052], [6.562, 4.777, 5.951], [5.562, 10.262, 11.667], [9.158, 0.846, 15.022], [8.608, 10.086, 9.402], [9.449, 0.382, 8.21], [4.343, 6.039, 6.275], [8.344, 2.953, 5.472], [6.846, 0.773, 11.667], [5.434, 2.994, 10.019], [5.459, 7.607, 12.446], [0.892, 5.282, 7.146], [4.426, 1.811, 6.233], [4.299, 2.592, 7.656], [5.72, 2.302, 5.385], [7.488, 1.674, 24.25], [0.496, 7.734, 20.635], [2.235, 0.531, 24.669], [9.267, 5.15, 19.308], [3.988, 1.681, 24.25], [7.65, 9.139, 19.051], [8.545, 2.183, 13.799], [2.232, 5.784, 24.677], [0.485, 2.934, 22.671], [9.235, 8.224, 24.619], [4.068, 4.524, 19.343], [7.654, 6.42, 18.987], [4.043, 2.898, 20.54], [5.74, 0.53, 24.673], [2.261, 0.294, 17.502], [3.615, 1.861, 18.719], [0.408, 6.418, 18.946], [7.525, 2.577, 20.562], [4.039, 9.537, 19.219], [0.483, 5.46, 22.863], [3.983, 6.934, 24.247], [9.968, 7.739, 17.375], [9.236, 9.592, 23.141], [6.009, 5.153, 19.074], [7.478, 7.798, 20.542], [5.891, 4.046, 20.97], [6.016, 10.417, 19.189], [9.192, 9.336, 21.032], [9.233, 5.782, 24.68], [0.485, 1.677, 24.25], [5.737, 9.595, 23.144], [3.556, 8.622, 16.203], [5.735, 5.786, 24.677], [2.124, 9.313, 20.873], [5.64, 10.366, 17.226], [10.486, 8.818, 19.066], [7.488, 0.209, 22.852], [5.735, 2.973, 24.624], [9.236, 2.969, 24.633], [2.234, 9.598, 23.141], [2.232, 8.225, 24.613], [0.484, 8.185, 22.66], [7.486, 6.931, 24.249], [0.484, 0.212, 22.855], [9.235, 4.341, 23.158], [7.495, 2.932, 22.671], [5.732, 8.227, 24.619], [5.923, 7.366, 16.981], [3.986, 8.186, 22.661], [2.313, 6.722, 20.698], [0.517, 2.564, 20.639], [2.412, 1.545, 20.828], [2.182, 4.038, 20.983], [3.91, 7.974, 20.535], [0.551, 0.884, 19.343], [7.49, 8.181, 22.663], [3.984, 5.459, 22.864], [9.229, 3.98, 21.048], [3.989, 0.212, 22.857], [5.735, 4.347, 23.155], [2.237, 2.972, 24.625], [1.184, 7.856, 16.599], [9.251, 1.439, 20.834], [7.734, 1.099, 18.98], [0.484, 6.933, 24.247], [5.669, 1.552, 20.407], [2.12, 5.18, 19.158], [9.234, 0.526, 24.671], [9.249, 6.68, 20.856], [7.487, 5.458, 22.863], [2.232, 4.345, 23.153], [3.987, 2.934, 22.668], [2.476, 0.253, 19.32], [2.669, 2.284, 16.897], [5.235, 8.956, 16.342], [6.762, 3.001, 14.736], [3.923, 2.699, 15.57], [9.295, 10.482, 19.383], [9.465, 5.596, 17.055], [7.982, 7.392, 12.15], [2.343, 3.958, 17.479], [0.983, 1.965, 16.141], [0.261, 5.871, 14.818], [9.773, 10.144, 17.318], [0.018, 0.487, 15.967], [3.459, 9.475, 13.061], [1.512, 9.29, 13.266], [5.446, 3.987, 15.451], [6.08, 8.755, 14.783], [5.838, 9.26, 20.985], [7.821, 0.5, 12.873], [1.09, 10.006, 14.91], [6.96, 7.149, 15.365], [7.629, 3.862, 19.039], [5.549, 6.814, 20.298], [2.782, 6.085, 15.657], [5.79, 4.398, 17.206], [5.564, 5.683, 14.751], [8.449, 7.989, 16.114]]}, "structure_after_r2SCAN": {"cell_angstrom": [10.5, 10.5, 30.0], "elements": "O O O O O Si Si O Si Si Si Si O O O O O O Si O O O Si O Si Si O Si Si O O O O O O Si O O O O Si O O O O Si Si Si O O O Si Si Si O O O O O O O Si O O O Si O O Si Si O O Hf Hf O Hf Hf O Hf O O O O O Hf O O O O Hf O O Hf Hf Hf Hf Hf O Hf O O Hf Hf O O O O O O O O Hf O O Hf O Hf O O O O O Hf O O Hf O O O O O Hf O O O O Hf O Hf O O O Hf O Nb Nb Ge O O Nb O O O O O O Ge O Nb Nb O O O O Nb O O O O O O", "tags": "111000101010110100111100010011000101110011101011010100111101110001110000212121122211121111122121111122212111222222222221211111122122211121121222111111111111111111111111111", "positions_angstrom": [[7.642, 0.61, 10.242], [1.51, 7.747, 10.111], [10.437, 8.408, 12.775], [3.056, 2.138, 5.442], [9.836, 2.84, 7.735], [6.588, 8.017, 8.692], [10.022, 4.753, 15.522], [6.633, 6.939, 7.488], [2.919, 8.248, 9.506], [5.746, 5.693, 7.0], [5.697, 3.684, 11.446], [9.728, 3.36, 6.18], [9.364, 9.152, 10.552], [3.909, 6.458, 18.161], [7.892, 8.933, 8.537], [1.295, 0.204, 12.121], [4.562, 0.267, 6.609], [6.863, 2.815, 7.675], [6.642, 6.737, 11.614], [2.121, 2.667, 11.652], [6.431, 2.373, 12.101], [6.534, 7.253, 10.09], [1.737, 2.535, 6.276], [1.404, 1.349, 7.352], [3.181, 6.99, 6.855], [0.908, 6.215, 10.144], [0.522, 5.616, 8.684], [4.098, 9.515, 7.476], [9.468, 7.894, 11.59], [1.058, 3.441, 19.137], [2.936, 9.624, 8.628], [5.341, 8.984, 8.365], [10.031, 4.957, 6.306], [10.095, 2.268, 12.231], [1.696, 6.51, 6.454], [0.864, 1.65, 11.46], [3.932, 8.441, 10.705], [2.148, 7.272, 13.612], [3.284, 7.019, 8.49], [5.412, 4.876, 8.361], [3.538, 7.069, 16.692], [0.558, 1.568, 9.861], [6.554, 5.088, 11.592], [1.871, 3.975, 7.044], [4.241, 4.112, 11.997], [6.883, 3.196, 6.08], [2.226, 5.911, 14.434], [2.614, 4.157, 11.966], [3.531, 8.483, 6.353], [2.241, 4.616, 13.478], [0.426, 2.668, 5.32], [4.723, 8.922, 12.024], [5.512, 3.273, 8.475], [0.095, 1.511, 8.307], [10.028, 6.504, 10.931], [8.88, 5.551, 14.666], [1.942, 5.215, 10.914], [10.092, 3.276, 15.031], [6.562, 4.777, 5.951], [5.688, 10.192, 11.716], [9.728, 0.583, 14.889], [8.619, 10.075, 9.41], [9.449, 0.382, 8.21], [4.343, 6.039, 6.275], [8.344, 2.953, 5.472], [6.905, 0.784, 11.719], [5.459, 2.979, 10.013], [5.492, 7.532, 12.448], [0.892, 5.282, 7.146], [4.426, 1.811, 6.233], [4.299, 2.592, 7.656], [5.72, 2.302, 5.385], [8.142, 1.263, 24.215], [1.06, 7.482, 20.495], [2.889, 0.119, 24.635], [9.894, 4.762, 19.337], [4.641, 1.269, 24.215], [8.208, 8.861, 19.053], [8.96, 1.984, 13.826], [2.886, 5.373, 24.643], [1.138, 2.522, 22.636], [9.889, 7.812, 24.584], [4.718, 4.159, 19.317], [8.286, 6.075, 19.038], [4.698, 2.542, 20.513], [6.394, 0.119, 24.638], [2.804, 0.101, 17.454], [4.291, 1.559, 18.639], [1.072, 6.014, 18.872], [8.141, 2.212, 20.537], [4.652, 9.182, 19.148], [1.136, 5.048, 22.828], [4.637, 6.523, 24.212], [10.798, 7.062, 17.178], [9.89, 9.18, 23.106], [6.645, 4.836, 19.105], [8.148, 7.477, 20.511], [6.526, 3.69, 20.968], [6.592, 10.109, 19.194], [9.907, 8.919, 20.98], [9.887, 5.371, 24.645], [1.138, 1.266, 24.216], [6.39, 9.184, 23.11], [4.393, 8.329, 16.148], [6.389, 5.375, 24.642], [2.752, 8.939, 20.797], [6.319, 10.158, 17.2], [10.822, 8.371, 18.784], [8.141, -0.202, 22.817], [6.388, 2.561, 24.59], [9.89, 2.557, 24.598], [2.888, 9.186, 23.106], [2.886, 7.814, 24.578], [1.138, 7.774, 22.625], [8.14, 6.52, 24.215], [1.138, -0.199, 22.82], [9.888, 3.93, 23.123], [8.148, 2.52, 22.636], [6.385, 7.815, 24.584], [6.808, 7.222, 16.888], [4.64, 7.775, 22.626], [2.917, 6.393, 20.623], [1.161, 2.132, 20.626], [3.118, 1.188, 20.784], [2.839, 3.666, 20.965], [4.53, 7.611, 20.476], [1.241, 0.325, 19.544], [8.144, 7.77, 22.628], [4.638, 5.047, 22.829], [9.866, 3.572, 21.033], [4.642, -0.199, 22.822], [6.389, 3.935, 23.12], [2.891, 2.56, 24.59], [2.056, 7.697, 16.758], [9.858, 1.066, 20.738], [8.253, 0.804, 18.979], [1.137, 6.522, 24.212], [6.269, 1.189, 20.47], [2.788, 4.823, 19.177], [9.888, 0.114, 24.636], [9.942, 6.302, 20.829], [8.141, 5.047, 22.828], [2.886, 3.933, 23.119], [4.641, 2.523, 22.633], [3.13, -0.06, 19.257], [3.338, 2.064, 16.839], [6.044, 8.766, 16.255], [7.357, 2.947, 14.759], [4.576, 2.557, 15.533], [9.848, 10.16, 19.223], [9.863, 5.08, 17.142], [8.044, 7.336, 12.224], [2.949, 3.716, 17.424], [1.703, 1.781, 15.937], [0.881, 5.73, 15.383], [10.318, 10.534, 17.434], [0.578, 0.44, 15.91], [3.573, 9.396, 13.052], [1.661, 9.152, 13.25], [6.025, 3.939, 15.426], [6.897, 8.621, 14.696], [6.447, 8.901, 20.963], [7.909, 0.538, 12.92], [1.464, 9.704, 14.993], [7.773, 7.006, 15.262], [8.234, 3.522, 19.036], [6.184, 6.472, 20.309], [3.469, 5.908, 15.515], [6.408, 4.299, 17.167], [6.28, 5.621, 14.713], [9.317, 7.76, 16.064]]}, "run_times": ["melt and quench of 2 cells with the learned potential PET-MAD, 64 runs (171 atoms): 3,231 to 6,951 s each on 4 vCPUs (AMD EPYC).", "r²SCAN relaxation, 127 runs (171 atoms): 97 to 907 s each on 16 vCPUs (AMD EPYC, Intel Xeon).", "HSE06 single point, 4 runs (171 atoms): 388 to 1,281 s each on 16 vCPUs (AMD EPYC, Intel Xeon)."]}